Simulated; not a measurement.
{"series": "On ScF₃(100) at its sixfold site, one Sc atom takes 2 of an anionic ligand in exchange for the surface's halide", "what_changes": "the ligand", "about": "These values are gathered from the members' own records, and the series may have further members that aren't given here. A pair of members is compared in the methods that have both. The methods disagree on it if two put it in opposite orders, each by more than any stated margin, and it's otherwise too close to tell if one is within that margin. Signs are counted likewise. A percentage is null where the mean size is within the margin. Agreement between methods doesn't show that they're right.", "quantities": [{"quantity": "the energy to take up the last ligand from its acid, in eV", "methods_and_checks": ["A model of a step in thermal atomic layer etching. Materials and reagents are varied systematically, so this pair needn't be a known or workable etch. Each value is the energy of its equation's right side less the left, so a large positive one is a very unfavourable step. What isn't in square brackets is a gas. Each gas is the one written molecule, though some would condense or form dimers, as those of Al and Ga do strongly. Plane-wave PAW DFT, with no zero-point terms. Learned potentials proposed the structures, r²SCAN+rVV10 converged them, and any other method is a single point on those. RPBE has no dispersion term, so can put a state that dispersion binds, as it does a large adsorbed molecule, far too high. This sort missed our check against the temperatures at which chlorosilanes and TiCl₄ begin to etch fluoride powders, which tests only an order. Over 17 cases, the energy of an atom's whole removal from one flat face in r²SCAN+rVV10 put 28 of 38 like pairs (74%) in the measured order, where the mark was 75% and chance gives 50%. Those cases rest on seven slabs, and no other ligand or sort of surface was tested. With two or more ligands on the atom, one search alone can miss a far lower form. "], "members": [{"member": "Br", "note": "[Sc with 1 Br] + HBr → [Sc with 2 Br] + HF. Its own record lists a doubt.", "r²SCAN+rVV10": -0.02, "HSE06-D3(BJ)": -0.01, "rev-vdW-DF2": 0.19, "RPBE": 0.65, "ωB97M-V": -0.01}, {"member": "CH₃", "note": "[Sc with 1 CH₃] + CH₄ → [Sc with 2 CH₃] + HF. With 2 CH₃, a form with a ligand on a neighbouring atom may lie lower. Its own record lists a doubt.", "r²SCAN+rVV10": 2.94, "HSE06-D3(BJ)": 2.97, "rev-vdW-DF2": 2.96, "RPBE": 3.35, "ωB97M-V": 2.88}, {"member": "Cl", "note": "[Sc with 1 Cl] + HCl → [Sc with 2 Cl] + HF. Its own record lists a doubt.", "r²SCAN+rVV10": 0.04, "HSE06-D3(BJ)": 0.08, "rev-vdW-DF2": 0.21, "RPBE": 0.61, "ωB97M-V": 0.03}, {"member": "HCOO", "note": "[Sc with 1 HCOO] + HCOOH → [Sc with 2 HCOO] + HF. Its own record lists a doubt.", "r²SCAN+rVV10": -0.17, "HSE06-D3(BJ)": -0.07, "rev-vdW-DF2": 0.03, "RPBE": 0.64, "ωB97M-V": -0.19}, {"member": "I", "note": "[Sc with 1 I] + HI → [Sc with 2 I] + HF. Its own record lists a doubt.", "r²SCAN+rVV10": 0.1, "HSE06-D3(BJ)": -0.15, "rev-vdW-DF2": 0.16, "RPBE": 0.28, "ωB97M-V": 0.1}, {"member": "Me₂amd", "note": "[Sc with 1 Me₂amd] + H(Me₂amd) → [Sc with 2 Me₂amd] + HF. Me₂amd is N,N'-dimethylacetamidinate. By a learned potential, the surface with 2 Me₂amd on its Sc atom and 2 F fewer is metastable by about 0.9 eV. Its own record lists a doubt.", "r²SCAN+rVV10": 0.79, "HSE06-D3(BJ)": 0.94, "rev-vdW-DF2": 1.01, "RPBE": 2.39, "ωB97M-V": 0.76}, {"member": "NMe₂", "note": "[Sc with 1 NMe₂] + HNMe₂ → [Sc with 2 NMe₂] + HF. NMe₂ is dimethylamide. By a learned potential, the surface with 2 NMe₂ on its Sc atom and 2 F fewer is metastable by about 0.2 eV. Its own record lists a doubt.", "r²SCAN+rVV10": 1.34, "HSE06-D3(BJ)": 1.31, "rev-vdW-DF2": 1.37, "RPBE": 2.03, "ωB97M-V": 1.34}, {"member": "OCH₃", "note": "[Sc with 1 OCH₃] + CH₃OH → [Sc with 2 OCH₃] + HF. Its own record lists a doubt.", "r²SCAN+rVV10": 0.5, "HSE06-D3(BJ)": 0.47, "rev-vdW-DF2": 0.47, "RPBE": 0.76, "ωB97M-V": 0.51}, {"member": "acac", "note": "[Sc with 1 acac] + Hacac → [Sc with 2 acac] + HF. acac is acetylacetonate. By a learned potential, the surface with 2 acac on its Sc atom and 2 F fewer is metastable by about 0.8 eV. Its own record lists a doubt.", "r²SCAN+rVV10": 0.1, "HSE06-D3(BJ)": 0.14, "rev-vdW-DF2": 0.24, "RPBE": 1.27, "ωB97M-V": -0.01}], "agreement": {"margin": 0.03, "all methods but RPBE": {"on_each_member's_sign": {"agree": 4, "disagree": 1, "too_close_to_tell": 4}, "on_each_pair's_order": {"agree": 29, "disagree": 5, "too_close_to_tell": 2}}, "all methods": {"on_each_member's_sign": {"agree": 4, "disagree": 2, "too_close_to_tell": 3}, "on_each_pair's_order": {"agree": 25, "disagree": 8, "too_close_to_tell": 3}}, "HSE06-D3(BJ) against r²SCAN+rVV10": {"on_each_member's_sign": {"agree": 7, "disagree": 1, "too_close_to_tell": 1}, "on_each_pair's_order": {"agree": 32, "disagree": 3, "too_close_to_tell": 1}, "mean_difference": 0.00667, "mean_absolute_difference_as_percent_of_the_mean_size": 11.3, "mean_absolute_difference_in_changes_between_members_as_percent_of_their_mean_size": 11.7}, "rev-vdW-DF2 against r²SCAN+rVV10": {"on_each_member's_sign": {"agree": 7, "disagree": 0, "too_close_to_tell": 2}, "on_each_pair's_order": {"agree": 31, "disagree": 1, "too_close_to_tell": 4}, "mean_difference": 0.113, "mean_absolute_difference_as_percent_of_the_mean_size": 18.0, "mean_absolute_difference_in_changes_between_members_as_percent_of_their_mean_size": 11.0}, "ωB97M-V against r²SCAN+rVV10": {"on_each_member's_sign": {"agree": 6, "disagree": 0, "too_close_to_tell": 3}, "on_each_pair's_order": {"agree": 33, "disagree": 1, "too_close_to_tell": 2}, "mean_difference": -0.0233, "mean_absolute_difference_as_percent_of_the_mean_size": 4.2, "mean_absolute_difference_in_changes_between_members_as_percent_of_their_mean_size": 4.2}, "RPBE against r²SCAN+rVV10": {"on_each_member's_sign": {"agree": 7, "disagree": 1, "too_close_to_tell": 1}, "on_each_pair's_order": {"agree": 27, "disagree": 6, "too_close_to_tell": 3}, "mean_difference": 0.707, "mean_absolute_difference_as_percent_of_the_mean_size": 106.0, "mean_absolute_difference_in_changes_between_members_as_percent_of_their_mean_size": 50.7}}}, {"quantity": "the energy for the atom to leave with its ligands, in eV", "methods_and_checks": ["A model of a step in thermal atomic layer etching. Materials and reagents are varied systematically, so this pair needn't be a known or workable etch. Each value is the energy of its equation's right side less the left, so a large positive one is a very unfavourable step. What isn't in square brackets is a gas. Each gas is the one written molecule, though some would condense or form dimers, as those of Al and Ga do strongly. Plane-wave PAW DFT, with no zero-point terms. Learned potentials proposed the structures, r²SCAN+rVV10 converged them, and any other method is a single point on those. RPBE has no dispersion term, so can put a state that dispersion binds, as it does a large adsorbed molecule, far too high. This sort missed our check against the temperatures at which chlorosilanes and TiCl₄ begin to etch fluoride powders, which tests only an order. Over 17 cases, the energy of an atom's whole removal from one flat face in r²SCAN+rVV10 put 28 of 38 like pairs (74%) in the measured order, where the mark was 75% and chance gives 50%. Those cases rest on seven slabs, and no other ligand or sort of surface was tested. With two or more ligands on the atom, one search alone can miss a far lower form. "], "members": [{"member": "Br", "note": "[Sc with 2 Br] → [vacancy] + ScFBr₂. Its own record lists a doubt.", "r²SCAN+rVV10": 4.79, "HSE06-D3(BJ)": 5.2, "rev-vdW-DF2": 4.37, "RPBE": 3.52, "ωB97M-V": 4.89}, {"member": "CH₃", "note": "[Sc with 2 CH₃] → [vacancy] + ScF(CH₃)₂. With 2 CH₃, a form with a ligand on a neighbouring atom may lie lower. Its own record lists a doubt.", "r²SCAN+rVV10": 4.31, "HSE06-D3(BJ)": 4.68, "rev-vdW-DF2": 4.03, "RPBE": 3.45, "ωB97M-V": 4.32}, {"member": "Cl", "note": "[Sc with 2 Cl] → [vacancy] + ScFCl₂. Its own record lists a doubt.", "r²SCAN+rVV10": 4.73, "HSE06-D3(BJ)": 5.09, "rev-vdW-DF2": 4.34, "RPBE": 3.57, "ωB97M-V": 4.82}, {"member": "HCOO", "note": "[Sc with 2 HCOO] → [vacancy] + ScF(HCOO)₂. Its own record lists a doubt.", "r²SCAN+rVV10": 5.02, "HSE06-D3(BJ)": 5.41, "rev-vdW-DF2": 4.61, "RPBE": 3.71, "ωB97M-V": 5.12}, {"member": "I", "note": "[Sc with 2 I] → [vacancy] + ScFI₂. Its own record lists a doubt.", "r²SCAN+rVV10": 4.86, "HSE06-D3(BJ)": 5.36, "rev-vdW-DF2": 4.42, "RPBE": 3.45, "ωB97M-V": 4.98}, {"member": "Me₂amd", "note": "[Sc with 2 Me₂amd] → [vacancy] + ScF(Me₂amd)₂. By a learned potential, the surface with 2 Me₂amd on its Sc atom and 2 F fewer is metastable by about 0.9 eV. Its own record lists a doubt.", "r²SCAN+rVV10": 4.41, "HSE06-D3(BJ)": 4.65, "rev-vdW-DF2": 3.9, "RPBE": 1.97, "ωB97M-V": 4.44}, {"member": "NMe₂", "note": "[Sc with 2 NMe₂] → [vacancy] + ScF(NMe₂)₂. By a learned potential, the surface with 2 NMe₂ on its Sc atom and 2 F fewer is metastable by about 0.2 eV. Its own record lists a doubt.", "r²SCAN+rVV10": 4.73, "HSE06-D3(BJ)": 5.1, "rev-vdW-DF2": 4.31, "RPBE": 3.08, "ωB97M-V": 4.84}, {"member": "OCH₃", "note": "[Sc with 2 OCH₃] → [vacancy] + ScF(OCH₃)₂. Its own record lists a doubt.", "r²SCAN+rVV10": 4.79, "HSE06-D3(BJ)": 5.16, "rev-vdW-DF2": 4.51, "RPBE": 3.87, "ωB97M-V": 4.83}, {"member": "acac", "note": "[Sc with 2 acac] → [vacancy] + ScF(acac)₂. By a learned potential, the surface with 2 acac on its Sc atom and 2 F fewer is metastable by about 0.8 eV. Its own record lists a doubt.", "r²SCAN+rVV10": 4.15, "HSE06-D3(BJ)": 4.63, "rev-vdW-DF2": 3.84, "RPBE": 2.42, "ωB97M-V": 4.27}], "agreement": {"margin": 0.03, "all methods but RPBE": {"on_each_member's_sign": {"agree": 9, "disagree": 0}, "on_each_pair's_order": {"agree": 28, "disagree": 3, "too_close_to_tell": 5}}, "all methods": {"on_each_member's_sign": {"agree": 9, "disagree": 0}, "on_each_pair's_order": {"agree": 23, "disagree": 9, "too_close_to_tell": 4}}, "HSE06-D3(BJ) against r²SCAN+rVV10": {"on_each_member's_sign": {"agree": 9, "disagree": 0}, "on_each_pair's_order": {"agree": 32, "disagree": 0, "too_close_to_tell": 4}, "mean_difference": 0.388, "mean_absolute_difference_as_percent_of_the_mean_size": 8.4, "mean_absolute_difference_in_changes_between_members_as_percent_of_their_mean_size": 25.2}, "rev-vdW-DF2 against r²SCAN+rVV10": {"on_each_member's_sign": {"agree": 9, "disagree": 0}, "on_each_pair's_order": {"agree": 31, "disagree": 2, "too_close_to_tell": 3}, "mean_difference": -0.384, "mean_absolute_difference_as_percent_of_the_mean_size": 8.3, "mean_absolute_difference_in_changes_between_members_as_percent_of_their_mean_size": 27.7}, "ωB97M-V against r²SCAN+rVV10": {"on_each_member's_sign": {"agree": 9, "disagree": 0}, "on_each_pair's_order": {"agree": 32, "disagree": 0, "too_close_to_tell": 4}, "mean_difference": 0.08, "mean_absolute_difference_as_percent_of_the_mean_size": 1.7, "mean_absolute_difference_in_changes_between_members_as_percent_of_their_mean_size": 14.5}, "RPBE against r²SCAN+rVV10": {"on_each_member's_sign": {"agree": 9, "disagree": 0}, "on_each_pair's_order": {"agree": 25, "disagree": 8, "too_close_to_tell": 3}, "mean_difference": -1.42, "mean_absolute_difference_as_percent_of_the_mean_size": 30.5, "mean_absolute_difference_in_changes_between_members_as_percent_of_their_mean_size": 165.9}}}, {"quantity": "the energy of the whole removal from this site, in eV", "methods_and_checks": ["A model of a step in thermal atomic layer etching. Materials and reagents are varied systematically, so this pair needn't be a known or workable etch. Each value is the energy of its equation's right side less the left, so a large positive one is a very unfavourable step. What isn't in square brackets is a gas. Each gas is the one written molecule, though some would condense or form dimers, as those of Al and Ga do strongly. Plane-wave PAW DFT, with no zero-point terms. Learned potentials proposed the structures, r²SCAN+rVV10 converged them, and any other method is a single point on those. RPBE has no dispersion term, so can put a state that dispersion binds, as it does a large adsorbed molecule, far too high. This sort missed our check against the temperatures at which chlorosilanes and TiCl₄ begin to etch fluoride powders, which tests only an order. Over 17 cases, the energy of an atom's whole removal from one flat face in r²SCAN+rVV10 put 28 of 38 like pairs (74%) in the measured order, where the mark was 75% and chance gives 50%. Those cases rest on seven slabs, and no other ligand or sort of surface was tested. With two or more ligands on the atom, one search alone can miss a far lower form. "], "members": [{"member": "Br", "note": "[surface] + 2 HBr → [vacancy] + ScFBr₂ + 2 HF. Its own record lists a doubt.", "r²SCAN+rVV10": 4.73, "HSE06-D3(BJ)": 5.11, "rev-vdW-DF2": 4.64, "RPBE": 4.46, "ωB97M-V": 4.78}, {"member": "CH₃", "note": "[surface] + 2 CH₄ → [vacancy] + ScF(CH₃)₂ + 2 HF. Its own record lists a doubt.", "r²SCAN+rVV10": 9.95, "HSE06-D3(BJ)": 10.21, "rev-vdW-DF2": 9.63, "RPBE": 9.42, "ωB97M-V": 9.81}, {"member": "Cl", "note": "[surface] + 2 HCl → [vacancy] + ScFCl₂ + 2 HF. Its own record lists a doubt.", "r²SCAN+rVV10": 4.81, "HSE06-D3(BJ)": 5.21, "rev-vdW-DF2": 4.68, "RPBE": 4.51, "ωB97M-V": 4.83}, {"member": "HCOO", "note": "[surface] + 2 HCOOH → [vacancy] + ScF(HCOO)₂ + 2 HF. Its own record lists a doubt.", "r²SCAN+rVV10": 4.1, "HSE06-D3(BJ)": 4.61, "rev-vdW-DF2": 4.01, "RPBE": 4.11, "ωB97M-V": 4.12}, {"member": "I", "note": "[surface] + 2 HI → [vacancy] + ScFI₂ + 2 HF. Its own record lists a doubt.", "r²SCAN+rVV10": 4.94, "HSE06-D3(BJ)": 5.29, "rev-vdW-DF2": 4.87, "RPBE": 4.67, "ωB97M-V": 5.03}, {"member": "Me₂amd", "note": "[surface] + 2 H(Me₂amd) → [vacancy] + ScF(Me₂amd)₂ + 2 HF. Its own record lists a doubt.", "r²SCAN+rVV10": 4.99, "HSE06-D3(BJ)": 5.34, "rev-vdW-DF2": 4.83, "RPBE": 5.04, "ωB97M-V": 4.95}, {"member": "NMe₂", "note": "[surface] + 2 HNMe₂ → [vacancy] + ScF(NMe₂)₂ + 2 HF. Its own record lists a doubt.", "r²SCAN+rVV10": 7.18, "HSE06-D3(BJ)": 7.56, "rev-vdW-DF2": 6.84, "RPBE": 6.86, "ωB97M-V": 7.23}, {"member": "OCH₃", "note": "[surface] + 2 CH₃OH → [vacancy] + ScF(OCH₃)₂ + 2 HF. Its own record lists a doubt.", "r²SCAN+rVV10": 5.61, "HSE06-D3(BJ)": 6.04, "rev-vdW-DF2": 5.32, "RPBE": 5.29, "ωB97M-V": 5.61}, {"member": "acac", "note": "[surface] + 2 Hacac → [vacancy] + ScF(acac)₂ + 2 HF. Its own record lists a doubt.", "r²SCAN+rVV10": 3.37, "HSE06-D3(BJ)": 3.84, "rev-vdW-DF2": 3.35, "RPBE": 3.54, "ωB97M-V": 3.27}], "agreement": {"margin": 0.03, "all methods but RPBE": {"on_each_member's_sign": {"agree": 9, "disagree": 0}, "on_each_pair's_order": {"agree": 35, "disagree": 1}}, "all methods": {"on_each_member's_sign": {"agree": 9, "disagree": 0}, "on_each_pair's_order": {"agree": 35, "disagree": 1}}, "HSE06-D3(BJ) against r²SCAN+rVV10": {"on_each_member's_sign": {"agree": 9, "disagree": 0}, "on_each_pair's_order": {"agree": 36, "disagree": 0}, "mean_difference": 0.392, "mean_absolute_difference_as_percent_of_the_mean_size": 7.1, "mean_absolute_difference_in_changes_between_members_as_percent_of_their_mean_size": 4.1}, "rev-vdW-DF2 against r²SCAN+rVV10": {"on_each_member's_sign": {"agree": 9, "disagree": 0}, "on_each_pair's_order": {"agree": 35, "disagree": 1}, "mean_difference": -0.168, "mean_absolute_difference_as_percent_of_the_mean_size": 3.0, "mean_absolute_difference_in_changes_between_members_as_percent_of_their_mean_size": 6.7}, "ωB97M-V against r²SCAN+rVV10": {"on_each_member's_sign": {"agree": 9, "disagree": 0}, "on_each_pair's_order": {"agree": 35, "disagree": 1}, "mean_difference": -0.00556, "mean_absolute_difference_as_percent_of_the_mean_size": 1.0, "mean_absolute_difference_in_changes_between_members_as_percent_of_their_mean_size": 4.2}, "RPBE against r²SCAN+rVV10": {"on_each_member's_sign": {"agree": 9, "disagree": 0}, "on_each_pair's_order": {"agree": 36, "disagree": 0}, "mean_difference": -0.198, "mean_absolute_difference_as_percent_of_the_mean_size": 4.5, "mean_absolute_difference_in_changes_between_members_as_percent_of_their_mean_size": 12.3}}}, {"quantity": "the energy of the whole removal from the bulk crystal, in eV", "methods_and_checks": ["A model of a step in thermal atomic layer etching. Materials and reagents are varied systematically, so this pair needn't be a known or workable etch. Each value is the energy of its equation's right side less the left, so a large positive one is a very unfavourable step. What isn't in square brackets is a gas. Each gas is the one written molecule, though some would condense or form dimers, as those of Al and Ga do strongly. Plane-wave PAW DFT, with no zero-point terms. Learned potentials proposed the structures, r²SCAN+rVV10 converged them, and any other method is a single point on those. RPBE has no dispersion term, so can put a state that dispersion binds, as it does a large adsorbed molecule, far too high. This sort missed our check against the temperatures at which chlorosilanes and TiCl₄ begin to etch fluoride powders, which tests only an order. Over 17 cases, the energy of an atom's whole removal from one flat face in r²SCAN+rVV10 put 28 of 38 like pairs (74%) in the measured order, where the mark was 75% and chance gives 50%. Those cases rest on seven slabs, and no other ligand or sort of surface was tested. With two or more ligands on the atom, one search alone can miss a far lower form. "], "members": [{"member": "Br", "note": "[Sc's share of the crystal] + 2 HBr → ScFBr₂ + 2 HF. Its own record lists a doubt.", "r²SCAN+rVV10": 3.92, "HSE06-D3(BJ)": 3.74, "rev-vdW-DF2": 3.56, "RPBE": 2.74, "ωB97M-V": 3.98}, {"member": "CH₃", "note": "[Sc's share of the crystal] + 2 CH₄ → ScF(CH₃)₂ + 2 HF. Its own record lists a doubt.", "r²SCAN+rVV10": 9.14, "HSE06-D3(BJ)": 8.83, "rev-vdW-DF2": 8.55, "RPBE": 7.7, "ωB97M-V": 9.0}, {"member": "Cl", "note": "[Sc's share of the crystal] + 2 HCl → ScFCl₂ + 2 HF. Its own record lists a doubt.", "r²SCAN+rVV10": 4.0, "HSE06-D3(BJ)": 3.83, "rev-vdW-DF2": 3.6, "RPBE": 2.79, "ωB97M-V": 4.03}, {"member": "HCOO", "note": "[Sc's share of the crystal] + 2 HCOOH → ScF(HCOO)₂ + 2 HF. Its own record lists a doubt.", "r²SCAN+rVV10": 3.29, "HSE06-D3(BJ)": 3.23, "rev-vdW-DF2": 2.94, "RPBE": 2.39, "ωB97M-V": 3.31}, {"member": "I", "note": "[Sc's share of the crystal] + 2 HI → ScFI₂ + 2 HF. Its own record lists a doubt.", "r²SCAN+rVV10": 4.14, "HSE06-D3(BJ)": 3.91, "rev-vdW-DF2": 3.8, "RPBE": 2.95, "ωB97M-V": 4.22}, {"member": "Me₂amd", "note": "[Sc's share of the crystal] + 2 H(Me₂amd) → ScF(Me₂amd)₂ + 2 HF. Its own record lists a doubt.", "r²SCAN+rVV10": 4.18, "HSE06-D3(BJ)": 3.97, "rev-vdW-DF2": 3.76, "RPBE": 3.32, "ωB97M-V": 4.15}, {"member": "NMe₂", "note": "[Sc's share of the crystal] + 2 HNMe₂ → ScF(NMe₂)₂ + 2 HF. Its own record lists a doubt.", "r²SCAN+rVV10": 6.37, "HSE06-D3(BJ)": 6.19, "rev-vdW-DF2": 5.77, "RPBE": 5.14, "ωB97M-V": 6.43}, {"member": "OCH₃", "note": "[Sc's share of the crystal] + 2 CH₃OH → ScF(OCH₃)₂ + 2 HF. Its own record lists a doubt.", "r²SCAN+rVV10": 4.8, "HSE06-D3(BJ)": 4.66, "rev-vdW-DF2": 4.25, "RPBE": 3.58, "ωB97M-V": 4.8}, {"member": "acac", "note": "[Sc's share of the crystal] + 2 Hacac → ScF(acac)₂ + 2 HF. Its own record lists a doubt.", "r²SCAN+rVV10": 2.56, "HSE06-D3(BJ)": 2.46, "rev-vdW-DF2": 2.28, "RPBE": 1.82, "ωB97M-V": 2.46}], "agreement": {"margin": 0.03, "all methods but RPBE": {"on_each_member's_sign": {"agree": 9, "disagree": 0}, "on_each_pair's_order": {"agree": 35, "disagree": 1}}, "all methods": {"on_each_member's_sign": {"agree": 9, "disagree": 0}, "on_each_pair's_order": {"agree": 35, "disagree": 1}}, "HSE06-D3(BJ) against r²SCAN+rVV10": {"on_each_member's_sign": {"agree": 9, "disagree": 0}, "on_each_pair's_order": {"agree": 36, "disagree": 0}, "mean_difference": -0.176, "mean_absolute_difference_as_percent_of_the_mean_size": 3.7, "mean_absolute_difference_in_changes_between_members_as_percent_of_their_mean_size": 4.1}, "rev-vdW-DF2 against r²SCAN+rVV10": {"on_each_member's_sign": {"agree": 9, "disagree": 0}, "on_each_pair's_order": {"agree": 35, "disagree": 1}, "mean_difference": -0.432, "mean_absolute_difference_as_percent_of_the_mean_size": 9.2, "mean_absolute_difference_in_changes_between_members_as_percent_of_their_mean_size": 6.6}, "ωB97M-V against r²SCAN+rVV10": {"on_each_member's_sign": {"agree": 9, "disagree": 0}, "on_each_pair's_order": {"agree": 35, "disagree": 1}, "mean_difference": -0.00222, "mean_absolute_difference_as_percent_of_the_mean_size": 1.2, "mean_absolute_difference_in_changes_between_members_as_percent_of_their_mean_size": 4.2}, "RPBE against r²SCAN+rVV10": {"on_each_member's_sign": {"agree": 9, "disagree": 0}, "on_each_pair's_order": {"agree": 36, "disagree": 0}, "mean_difference": -1.11, "mean_absolute_difference_as_percent_of_the_mean_size": 23.5, "mean_absolute_difference_in_changes_between_members_as_percent_of_their_mean_size": 12.2}}}]}